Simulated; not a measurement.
{"formula": "Hf8Pd3Ag", "space_group": "P4/mmm", "property": "optical response and colour of a metal", "method": {"name": "r²SCAN", "program": "dft", "known_error": "In our tests on 21 metals, its reflectance near 633 nm missed the measured one by 4 percentage points in the median, but by 19 to 28 in copper, TiN and AuAl₂, and in an earlier test by 38 in VN."}, "notes": ["The spectrum is that of independent particles, without local fields or spin–orbit coupling. The free electrons' damping isn't calculated, but taken as 0.1 eV. The transitions between bands are smeared by 0.1 eV, and their lifetimes, which would smooth peaks and dips, are left out.", "A reflectance is a flat surface's at normal incidence, and the colour is that of its mirror reflection in daylight. They and ε are means over polarisations. The film is free-standing and has that mean ε, and the sunlight is AM1.5G. The sphere is far smaller than the wavelength, and a value for a range is a mean over photon energy. The dip is the lowest clear local minimum from 390 to 750 nm, and its place is only rough.", "The lowest plasmon is taken as the first energy at which ε₁ rises through zero with an ε₂ under 2, or under 5 if that zero is sharp. The strongest peak of energy loss can lie far higher. Over 8 eV ε₁ often grazes zero, so the plasmon can be many eV wide, and another zero could have counted. Its energy hasn't been tested against measurement."], "structure": {"cell": {"a": 3.255, "c": 22.181}, "sites": [["Hf", "2g", 0, 0, 0.1678], ["Hf", "2g", 0, 0, 0.323], ["Hf", "2h", 0.5, 0.5, 0.0777], ["Hf", "2h", 0.5, 0.5, 0.4134], ["Pd", "1a", 0, 0, 0], ["Pd", "2h", 0.5, 0.5, 0.2459], ["Ag", "1b", 0, 0, 0.5]], "relaxed_in": "r²SCAN", "starting_structure": "a guess, made by putting other elements into another crystal's structure, and relaxing or resizing it with learned potentials"}, "values": {"unscreened_plasma_energy_of_free_electrons_eV": 3.89, "least_unscreened_plasma_energy_over_polarisations_eV": 2.83, "polarisation_of_plasmon_and_onset": "across c", "lowest_plasmon_eV": 13.27, "interband_onset_eV": null, "reflectance_percent": {"450 nm": 53, "550 nm": 54, "633 nm": 58, "650 nm": 58}, "permittivity_at_633_nm": {"ε1": 0.62, "ε2": 26}, "dip_in_reflectance": {"wavelength_nm": 420, "reflectance_percent": 51}, "interband_ε2": {"0.5 eV": 41, "0.75 eV": 36, "1 eV": 30, "1.25 eV": 27, "1.5 eV": 24, "2 eV": 25, "3 eV": 17, "5 eV": 10}, "colour_CIELAB": {"L*": 79, "a*": 1, "b*": 1, "C*": 2}, "sunlight_absorbed_by_an_opaque_piece_percent": 42, "daylight_through_a_10_nm_film_percent": 20, "width_of_hyperbolic_range_eV": 0.0, "absorption_of_a_small_sphere_in_water_um2_per_um3": {"400 to 700 nm": 13, "700 to 1350 nm": 4.8}, "mean_interband_ε2_from_800_to_2500_nm": 30}, "ground_state": {"method": "r²SCAN", "program": "dft", "energy_above_hull_meV_per_atom": 2, "magnetic_order": "none"}, "notes_on_the_results": {"notes": ["The free electrons' plasma energy is 3.89 eV (4.3 across c and 2.8 along c). The plasmon is given for light polarised across c, where the crystal conducts best. That polarisation's ε₁ first rises through zero at 0.74 eV, but with an ε₂ of 25 that is too damped to count as a plasmon. The lowest zero that is sharp, or has little loss, is the plasmon at 13.27 eV.", "Up to 8 eV, the mean ε₂ of the transitions between bands has a local peak of 11 at 5.1 eV. For light polarised across c, the ε₂ of the transitions between bands is already over 1 at 0.3 eV, the lowest energy that is looked at, so no onset is given. A clear window, in which it stays under 1 just above the plasmon, is looked for only where the plasmon lies under 5 eV.", "At 633 nm, by axis, ε is 3.1 + 29i across c and −4.3 + 20i along c.", "Between 0.5 and 5 eV, a small sphere of it in water absorbs with its most prominent peak at 4.08 eV, where its cross-section for each volume is 61 μm² per μm³ and ε is −2.0 + 6.5i for the polarisation that absorbs most. The sphere's plasmon needs ε₁ near −3.5 and a small ε₂.", "From 0.75 eV to 1.54 eV, ε₁ is negative for one polarisation and positive for another, and that is the widest of several such stretches. But to count as hyperbolic it has to be larger in size than ε₂ in both, and no such range is 0.05 eV wide. Within that stretch it comes nearest at 0.88 eV, where ε is 9.1 + 29i across c and −25 + 45i along c."]}, "run_times": {"this_property": ["r²SCAN single point with independent-particle optics (12 atoms, 242 k-points, 267 bands, k·p interpolation between the k-points): 4.2 min on 4 vCPUs (AMD EPYC)."]}}